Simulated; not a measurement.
{"conductor": "Ir (fcc)", "boundary": "Σ3 (111)[1-10] symmetric tilt boundary (the coherent twin)", "disorientation_deg": 60.0, "guest": "B", "series": ["The resistance that guests add to the Σ3 (111)[1-10] symmetric tilt boundary of Ir (fcc)", "The resistance that B adds to conductors' grain boundaries"], "method": "Landauer transmission at zero bias between two semi-infinite perfect crystals, from plane-wave PAW DFT in our DFT code, in r²SCAN, PBEsol, LAK (the meta-GGA of Lebeda, Aschebrock and Kümmel) and PBEsol+SOC (with spin–orbit coupling), all on one structure. The junction's potential comes from a slab of 67 atoms, with about 15 Å or more of each crystal, k-points that span 38 Å or more, a Gaussian smearing of 0.1 eV and no search for lower electronic states. Each crystal's potential comes from a bulk run of its own. The plane waves fade out smoothly around 570 eV in r²SCAN, 330 eV in PBEsol, 570 eV in LAK and 330 eV in PBEsol+SOC. The conductance per area, G, is averaged over the electrons' energies at 300 K, with the atoms at rest, and is summed over 1,119 inequivalent k-points in r²SCAN, which the program refined. With G₁ and G₂ the perfect crystals' ballistic conductances, the specific resistance is 1/G − (1/G₁ + 1/G₂)/2, a formula that takes the arriving electrons' directions to be randomised. 1 fΩ m² is 10⁻¹⁵ Ω m². Those sizes and methods are of the cell with 5.21 guests per nm². The clean boundary has the same cutoffs, in its own repeat.", "structure_found_by": "The clean boundary is flat, ordered and at 0 K. 3,887 trials on interatomic potentials, ranked by the learned potential PET-MAD, proposed its forms. r²SCAN relaxed the best in a periodic bicrystal, whose boundaries are about 13 Å apart, and this is the lowest that ended soundly, or the simplest that ties with it. It was then set between two perfect crystals at r²SCAN's lattice, which were held at the offset of that bicrystal's grains, and r²SCAN relaxed the 20 Å between them again, in a slab with about 7 Å or more of each. At 1.3 guests per nm², a learned potential proposed the guest's sites, r²SCAN relaxed 5 of them, and the lowest sound one was taken. Each denser cell starts from that site in a smaller repeat, with no new search, so it needn't be the lowest form at its coverage, and whether it would form wasn't calculated. Every cell was relaxed as a bicrystal with guests at one of its two boundaries, whose grains could part and slide, and then between perfect crystals as the clean one was. The guests are an ordered array, and not a random one. The dilute guest had no moment over 0.1 μB, so no cell has spin.", "tests": "On 15 ordered grain boundaries in 11 conductors, 25 Å of each crystal in the slab changed the resistance by at most 0.5%. Relaxing a region about 10 Å thicker around each of those boundaries changed its resistance by at most 2%. As a second code, SIESTA with TBtrans repeated 200 of our smaller ordered boundaries in PBEsol, on the same structures and by the same formula. Of those, 95 had a guest, and 183 were drawn at random. It gave no result on 2 more. Our DFT code's whole resistance differed from SIESTA's by a median 1.3%, and by at most 20%. In seven null tests, in which the guest was the host's own atom in a shaken supercell, the resistance came within 1.5% of the clean boundary's, and our margin for a real change is twice that. Without the refined run, what the guests add in the main method moved by a median 0.2% of the clean boundary's resistance, and by at most 3%, in 51 cells of 19 cases. A null test at copper's coherent twin was then 3.6% off, so without that run the margin is 7% at a boundary that reflects under a tenth.", "lab_check": "We found no usable measurement of what a known amount of an impurity adds to a boundary's resistance. On elemental metals' clean boundaries this method missed its lab check, as in earlier studies, since real polycrystals resisted up to several times as much.", "the_dilute_site": {"about": "In r²SCAN, PBEsol and RPBE, on r²SCAN's structures, scaled to each method's lattice, at a fixed length and at 0 K. A negative energy favours the boundary over the guest's lowest site in the bulk. In 20 tests, twice the area moved such an energy by about 0.04 eV on average (3 to 6% of the mean size), and by 0.2 eV at most. The lab check above isn't of these energies.", "sort": "an added atom", "distance_from_the_boundary's_plane_A": 3.32, "segregation_energy_eV": {"r²SCAN": 0.02, "PBEsol": 0.01, "RPBE": 0.02}}, "by_coverage": [{"guests_per_nm2": 1.3, "guests'_spacing_along_their_rows_and_between_those_A": [9.4, 8.2], "doubts": ["Some of these results are doubtful; see the notes after them."], "results": {"r²SCAN": {"specific_resistance_fOhm_m2": 0.127, "conductance_per_fOhm_m2": 1.526, "perfect_crystal's_ballistic_conductance_per_fOhm_m2": 1.89, "percent_of_channels_reflected": 19.4, "program's_estimate_of_the_k_sum's_error_in_the_conductance_percent": 0.8}, "PBEsol": {"specific_resistance_fOhm_m2": 0.126, "conductance_per_fOhm_m2": 1.542, "perfect_crystal's_ballistic_conductance_per_fOhm_m2": 1.91, "percent_of_channels_reflected": 19.4, "program's_estimate_of_the_k_sum's_error_in_the_conductance_percent": 0.6}, "LAK": {"specific_resistance_fOhm_m2": 0.13, "conductance_per_fOhm_m2": 1.498, "perfect_crystal's_ballistic_conductance_per_fOhm_m2": 1.86, "percent_of_channels_reflected": 19.5, "program's_estimate_of_the_k_sum's_error_in_the_conductance_percent": 0.8}, "PBEsol+SOC": {"specific_resistance_fOhm_m2": 0.169, "conductance_per_fOhm_m2": 1.388, "perfect_crystal's_ballistic_conductance_per_fOhm_m2": 1.81, "percent_of_channels_reflected": 23.5, "program's_estimate_of_the_k_sum's_error_in_the_conductance_percent": 0.9}}, "clean_boundary's_specific_resistance_fOhm_m2": {"r²SCAN": 0.0979, "PBEsol": 0.0965, "LAK": 0.0996, "PBEsol+SOC": 0.138}, "added_resistance_fOhm_m2": {"r²SCAN": 0.0289, "PBEsol": 0.0296, "LAK": 0.0303, "PBEsol+SOC": 0.032}, "added_as_percent_of_the_clean": {"r²SCAN": 30, "PBEsol": 31, "LAK": 30, "PBEsol+SOC": 23}, "agreement": "All 4 methods with a value have it raise the resistance, by 23% to 31%.", "in_r²SCAN": {"guest's_neighbours_within_1.25_times_its_shortest_bonds_A": {"Ir": [2.05, 2.05, 2.05, 2.05, 2.06, 2.06]}, "widening_over_the_clean_boundary_A": 0.06, "grains'_slide_from_the_start_A": 0.0, "largest_change_in_a_distance_under_3.5_A_from_the_start_A": 0.01, "guest's_Bader_charge_e": 0.39}, "notes_on_the_results": {"doubts": ["In r²SCAN and PBEsol and LAK and PBEsol+SOC this cell or the clean one lacks the second, refined self-consistent run, so their difference is less sure."]}}, {"guests_per_nm2": 3.12, "guests'_spacing_along_their_rows_and_between_those_A": [4.7, 6.8], "doubts": ["Some of these results are doubtful; see the notes after them."], "results": {"r²SCAN": {"specific_resistance_fOhm_m2": 0.174, "conductance_per_fOhm_m2": 1.425, "perfect_crystal's_ballistic_conductance_per_fOhm_m2": 1.89, "percent_of_channels_reflected": 24.8, "program's_estimate_of_the_k_sum's_error_in_the_conductance_percent": 0.9}, "PBEsol": {"specific_resistance_fOhm_m2": 0.173, "conductance_per_fOhm_m2": 1.439, "perfect_crystal's_ballistic_conductance_per_fOhm_m2": 1.91, "percent_of_channels_reflected": 24.9, "program's_estimate_of_the_k_sum's_error_in_the_conductance_percent": 0.9}, "LAK": {"specific_resistance_fOhm_m2": 0.178, "conductance_per_fOhm_m2": 1.396, "perfect_crystal's_ballistic_conductance_per_fOhm_m2": 1.86, "percent_of_channels_reflected": 24.9, "program's_estimate_of_the_k_sum's_error_in_the_conductance_percent": 0.9}, "PBEsol+SOC": {"specific_resistance_fOhm_m2": 0.223, "conductance_per_fOhm_m2": 1.292, "perfect_crystal's_ballistic_conductance_per_fOhm_m2": 1.81, "percent_of_channels_reflected": 28.8, "program's_estimate_of_the_k_sum's_error_in_the_conductance_percent": 0.9}}, "clean_boundary's_specific_resistance_fOhm_m2": {"r²SCAN": 0.0979, "PBEsol": 0.0965, "LAK": 0.0996, "PBEsol+SOC": 0.138}, "added_resistance_fOhm_m2": {"r²SCAN": 0.0762, "PBEsol": 0.0764, "LAK": 0.0787, "PBEsol+SOC": 0.085}, "added_as_percent_of_the_clean": {"r²SCAN": 78, "PBEsol": 79, "LAK": 79, "PBEsol+SOC": 62}, "agreement": "All 4 methods with a value have it raise the resistance, by 62% to 79%.", "in_r²SCAN": {"guest's_neighbours_within_1.25_times_its_shortest_bonds_A": {"Ir": [2.05, 2.05, 2.06, 2.06, 2.06, 2.06]}, "widening_over_the_clean_boundary_A": 0.16, "grains'_slide_from_the_start_A": 0.01, "largest_change_in_a_distance_under_3.5_A_from_the_start_A": 0.25, "guest's_Bader_charge_e": 0.4}, "notes_on_the_results": {"doubts": ["In r²SCAN and PBEsol and LAK and PBEsol+SOC this cell or the clean one lacks the second, refined self-consistent run, so their difference is less sure."]}}, {"guests_per_nm2": 5.21, "guests'_spacing_along_their_rows_and_between_those_A": [4.7, 4.1], "doubts": ["Some of these results are doubtful; see the notes after them."], "results": {"r²SCAN": {"specific_resistance_fOhm_m2": 0.234, "conductance_per_fOhm_m2": 1.312, "perfect_crystal's_ballistic_conductance_per_fOhm_m2": 1.89, "percent_of_channels_reflected": 30.7, "program's_estimate_of_the_k_sum's_error_in_the_conductance_percent": 0.8}, "PBEsol": {"specific_resistance_fOhm_m2": 0.226, "conductance_per_fOhm_m2": 1.337, "perfect_crystal's_ballistic_conductance_per_fOhm_m2": 1.92, "percent_of_channels_reflected": 30.2, "program's_estimate_of_the_k_sum's_error_in_the_conductance_percent": 0.7}, "LAK": {"specific_resistance_fOhm_m2": 0.245, "conductance_per_fOhm_m2": 1.276, "perfect_crystal's_ballistic_conductance_per_fOhm_m2": 1.86, "percent_of_channels_reflected": 31.2, "program's_estimate_of_the_k_sum's_error_in_the_conductance_percent": 0.8}, "PBEsol+SOC": {"specific_resistance_fOhm_m2": 0.285, "conductance_per_fOhm_m2": 1.198, "perfect_crystal's_ballistic_conductance_per_fOhm_m2": 1.82, "percent_of_channels_reflected": 34.1, "program's_estimate_of_the_k_sum's_error_in_the_conductance_percent": 0.7}}, "clean_boundary's_specific_resistance_fOhm_m2": {"r²SCAN": 0.0979, "PBEsol": 0.0965, "LAK": 0.0996, "PBEsol+SOC": 0.138}, "added_resistance_fOhm_m2": {"r²SCAN": 0.136, "PBEsol": 0.129, "LAK": 0.145, "PBEsol+SOC": 0.147}, "added_as_percent_of_the_clean": {"r²SCAN": 139, "PBEsol": 134, "LAK": 146, "PBEsol+SOC": 107}, "agreement": "All 4 methods with a value have it raise the resistance, by 107% to 146%.", "in_r²SCAN": {"guest's_neighbours_within_1.25_times_its_shortest_bonds_A": {"Ir": [2.07, 2.07, 2.07, 2.08, 2.08, 2.08]}, "widening_over_the_clean_boundary_A": 0.3, "grains'_slide_from_the_start_A": 0.0, "largest_change_in_a_distance_under_3.5_A_from_the_start_A": 0.16, "guest's_Bader_charge_e": 0.37}, "notes_on_the_results": {"doubts": ["In r²SCAN and PBEsol and LAK and PBEsol+SOC this cell or the clean one lacks the second, refined self-consistent run, so their difference is less sure."]}}], "the_boundary": {"about": "In r²SCAN, for the clean boundary in the periodic bicrystal. A bond joins atoms within 3.28 Å. An atom is disturbed if its neighbours lie, as a root mean square, over a tenth of the shortest bond from their places in either grain. So small an energy is sensitive to the k-points. ", "lattice_constants_A": [3.845, 3.845, 3.845], "energy_J_m2": 0.236, "excess_volume_A3_per_A2": 0.0, "repeat's_area_A2": 6.4, "the_boundary's_plane_is": "a mirror", "disturbed_atoms_per_nm2": 15.6, "net_bonds_missing_per_nm2": 0.0, "shortest_distances_A": {"bicrystal": {"Ir–Ir": 2.71}, "bulk": {"Ir–Ir": 2.72}}}, "structure_at_5.21_guests_per_nm2": {"guest's_place_among_the_atoms_between_counted_from_0": 6, "repeat_in_the_plane_A": [[4.0782, -2.3546, 0.0], [4.0782, 2.3546, 0.0]], "lower_crystal": {"fills_the_heights_below_A": 5.508, "vectors_A": [[1.3594, -2.3546, 0.0], [2.7188, 0.0, 0.0], [1.3594, -0.7849, 2.2199]], "atoms_A": [["Ir", 3.398, 1.179, 6.617]]}, "atoms_between_A": [["Ir", 3.398, 1.179, 6.613], ["Ir", 2.038, -1.176, 6.613], ["Ir", 4.757, -1.176, 6.609], ["Ir", 7.408, 0.354, 8.834], ["Ir", 2.107, 0.354, 8.834], ["Ir", 4.757, 0.473, 8.834], ["B", 4.757, -1.175, 10.097], ["Ir", 6.184, -0.353, 11.348], ["Ir", 4.757, 1.886, 11.347], ["Ir", 3.331, -0.353, 11.348], ["Ir", 4.758, -1.176, 13.582], ["Ir", 2.039, -1.176, 13.591], ["Ir", 3.398, 1.178, 13.591], ["Ir", 6.121, -0.389, 15.809], ["Ir", 0.68, -0.395, 15.809], ["Ir", 3.395, -0.389, 15.809], ["Ir", 2.039, 0.394, 18.018], ["Ir", 4.758, 0.394, 18.018], ["Ir", 3.399, -1.96, 18.018], ["Ir", 4.759, -1.175, 20.242], ["Ir", 2.04, -1.175, 20.244], ["Ir", 3.399, 1.179, 20.244], ["Ir", 3.399, -0.39, 22.463], ["Ir", 0.681, -0.391, 22.463], ["Ir", 6.118, -0.39, 22.463]], "upper_crystal": {"fills_the_heights_above_A": 23.576, "vectors_A": [[-1.3594, 2.3546, 0.0], [-2.7188, 0.0, 0.0], [-1.3594, 0.7849, 2.2199]], "atoms_A": [["Ir", 0.681, 1.179, 20.246]]}}, "notes_on_the_results": {"doubts": ["In r²SCAN the guest hardly binds to this boundary, if at all, so it wouldn't gather there. Its site lies 3.3 Å from the plane, inside a grain."]}, "run_times": ["r²SCAN relaxation between two leads, in our DFT code, 2 runs (15 to 43 atoms): 10 to 145 s each on 16 vCPUs (AMD EPYC, AMD EPYC 9755).", "r²SCAN relaxation of a bicrystal and its third vector, in our DFT code (145 atoms): 23 s on one H100.", "r²SCAN relaxation of a bicrystal and its third vector, in our DFT code (144 atoms): 71 s on 32 vCPUs (AMD EPYC 9755).", "r²SCAN relaxation between two leads, in our DFT code (181 atoms): 35 s on one H100.", "r²SCAN transmission in our DFT code, 2 runs (116 to 277 atoms): 127 to 675 s each on one H100.", "PBEsol transmission in our DFT code, 2 runs (116 to 277 atoms): 96 to 703 s each on one H100.", "LAK transmission in our DFT code, 2 runs (116 to 277 atoms): 155 to 796 s each on one H100.", "PBEsol+SOC transmission in our DFT code, 4 runs (23 to 277 atoms): 32 to 3,180 s each on one H100.", "r²SCAN transmission in our DFT code, 2 runs (23 to 67 atoms): 168 to 1,735 s each on 16 vCPUs (Intel Xeon, Intel Xeon 6975P-C).", "PBEsol transmission in our DFT code, 2 runs (23 to 67 atoms): 119 to 2,025 s each on 16 vCPUs (Intel Xeon).", "LAK transmission in our DFT code, 2 runs (23 to 67 atoms): 182 to 1,097 s each on 16 vCPUs (Intel Xeon, Intel Xeon 6975P-C).", "r²SCAN relaxation of a bicrystal and its third vector, in our DFT code, 4 runs (36 to 61 atoms): 13 to 368 s each on 16 vCPUs (Intel Xeon, Intel Xeon 6975P-C).", "r²SCAN relaxation between two leads, in our DFT code (76 atoms): 144 s on 32 vCPUs (AMD EPYC)."]}